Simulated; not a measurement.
{"formula": "TaVRu2", "space_group": "P4/mmm", "property": "Mössbauer parameters", "of": {"nucleus": "99Ru"}, "method": {"name": "r²SCAN", "program": "dft", "known_error": "In our tests its isomer shifts missed 11 measured ones by 0.06 mm/s on average, of a range of 1.9."}, "notes": ["The parameters are for atoms at rest. Velocities are for the γ ray of 89.4 keV. The coupling is eQVzz, for the excited level's tabulated quadrupole moment Q of +231 mb (Stone, IAEA, INDC(NDS)-0833, 2021).", "The isomer shift is against Ru metal, from the density at the nucleus by a straight line that is fitted to the measured shifts of 11 sites. Four of those are complex ions, which we calculated in salts of our own choice. We haven't compared this nucleus's calculated couplings with measured ones.", "Spin–orbit coupling is left out, which can move the gradients at and beside Ta. In our tests it moved some heavy elements' by next to nothing, and Bi's in Bi₂Se₃ by over half."], "structure": {"cell": {"a": 2.941, "c": 6.721}, "sites": [["Ta", "1a", 0, 0, 0], ["V", "1b", 0, 0, 0.5], ["Ru", "2h", 0.5, 0.5, 0.2821]], "relaxed_in": "r²SCAN", "starting_structure": "a calculated one from the Alexandria database"}, "values": {"sites": {"Ru": {"isomer_shift_mm_per_s": 0.07, "quadrupole_coupling_mm_per_s": -0.13, "Vzz_1e21_V_per_m2": -1.68, "asymmetry": 0, "Vzz_axis": "along c"}}}, "ground_state": {"method": "r²SCAN", "program": "dft", "energy_above_hull_meV_per_atom": 62, "magnetic_order": "none"}, "notes_on_the_results": {"notes": ["By Löwdin's projections, Ru's d orbitals hold 7.32 electrons, and dxy + dx²−y² − (dxz + dyz)/2 − dz² is −0.05, with z along the axis of Vzz. These counts move charge from anions to cations, so they compare only between sites with like neighbours, and to about 0.03 electron. A positive imbalance makes Vzz more positive, but uneven p orbitals, which aren't counted, often outweigh it.", "The remaining notes are on the crystal's structure and ground state.", "Another structure of this formula, one built by analogy with a form of TaMnRu₂, in space group Fm-3m, lies 16 meV per atom below the crystal."]}, "run_times": {"this_property": ["r²SCAN single point with electric field gradients (4 atoms, 17,248 k-points): 16 s on 16 vCPUs (AMD EPYC).", "r²SCAN single point with electric field gradients (4 atoms, 6,776 k-points): 23 s on 4 vCPUs (AMD EPYC).", "r²SCAN single point (4 atoms, 3,584 k-points): 20 s on 4 vCPUs (AMD EPYC).", "Together these used 7.1 vCPU-minutes."]}}